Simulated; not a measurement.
{"formula": "Eu3Ga2As4", "space_group": "C2/c", "property": "magnetic moments under pressure", "method": {"name": "r²SCAN+rVV10, from cells of slightly less and more volume with the shape and atoms relaxed, at 0 K", "program": "dft", "known_error": "In our tests of r²SCAN on three strongly magnetic metals, the net moment's fall with pressure was within 12% of the measured one in two of them, but three times too small in YFe₂, and in 29 crystals whose d ln m/d ln V was 1 or more, another meta-GGA found no magnetic order in half, and typically differed by a factor of two in the rest."}, "notes": ["The remaining notes are on the crystal's structure and ground state.", "r²SCAN can make the volume of a compound of divalent Eu 5% too small."], "caution": "The crystal's structure or ground state is in some doubt; see the notes after the results.", "structure": {"cell": {"a": 13.216, "b": 10.342, "c": 6.653, "beta": 91.5}, "sites": [["Eu", "4e", 0, 0.101, 0.25], ["Eu", "8f", 0.1215, 0.3748, 0.9745], ["Ga", "8f", 0.2037, 0.1212, 0.5868], ["As", "8f", 0.1134, 0.3269, 0.4773], ["As", "8f", 0.1538, 0.0887, 0.9359]], "relaxed_in": "r²SCAN+rVV10", "starting_structure": "a calculated one from the Materials Project"}, "values": {"log_moment_slope_with_log_volume": 0.0, "hydrostatic_bulk_modulus_GPa": 51.7}, "ground_state": {"method": "r²SCAN+rVV10", "program": "dft", "energy_above_hull_meV_per_atom": 31, "magnetic_order": "ferromagnetic"}, "notes_on_the_results": {"notes": ["With 2% less and more volume (steps of 0.02 in ln V), and the shape and atoms relaxed, in the same magnetic order, the pressure changes by +1.08 and −0.99 GPa, which is a bulk modulus of 51.7 GPa. Each 1% of volume changes a by 0.28%, b by 0.26% and c by 0.45%, and the angles too.", "The integral of the spin density's size, which is 2.39 μB per atom, changes by 0.00% when squeezed and by 0.00% when stretched, so d ln m/d ln V is 0.00. The net moment doesn't change.", "The remaining notes are on the crystal's structure and ground state.", "r²SCAN puts europium's filled 4f states too high, which often closes a gap, and then makes its magnetic order unreliable. In that functional the crystal's electrons nearly fill whole bands, so the real one may well be a semiconductor.", "r²SCAN+rVV10 can choose the wrong magnetic order in a metal."]}, "run_times": {"this_property": ["r²SCAN+rVV10 relaxation in a fixed cell, 7 runs (18 atoms, 192 k-points, spin-polarised): from 58 s (1 step) to 7.8 min (4 steps) on 16 vCPUs, summing to 20 min."]}}